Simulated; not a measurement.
{"formula": "TiV3Se8", "space_group": "R-3m", "property": "plasma frequency and Fermi velocity", "method": {"name": "r²SCAN+rVV10", "program": "The DFT code and BoltzTraP2 26.3.1", "known_error": "In our tests on 28 metals, its plasma frequencies missed the measured ones by 13% in the median and were mostly too high, most of all in the magnets Fe and FeSn, at 1.7 and 2.6 times the measured."}, "notes": ["BoltzTraP2 interpolated the bands from 264 irreducible k-points. The sums over the Fermi surface are at 300 K, without spin–orbit coupling. The plasma frequency is Drude's, unscreened. All electrons are taken to have one mean free path λ, which isn't calculated. Correlations that make electrons heavier are left out.", "These are the figures of the magnetic order that is given, and can change much with that order.", "The remaining notes are on the crystal's structure and ground state.", "Without a U, r²SCAN+rVV10 can turn an insulating sulfide or selenide with moments into a metal, as r²SCAN did GaV₄S₈ in our tests, though most such metals had no gap in HSE06 either.", "r²SCAN+rVV10 can give a metal moments that are too large, or that the real one lacks, and can choose the wrong order."], "caution": "The crystal's structure or ground state is in some doubt; see the notes after the results.", "values": {"plasma_frequency_eV": 2.09, "rms_fermi_velocity_1e5_m_per_s": 4.35, "resistivity_times_mean_free_path_1e-16_ohm_m2": 56.5, "lowest_plasma_frequency_eV": 0.57, "highest_plasma_frequency_eV": 2.53, "resistivity_times_mean_free_path_along_best_axis_1e-16_ohm_m2": 39.4, "resistivity_times_mean_free_path_along_worst_axis_1e-16_ohm_m2": 436, "spin_polarisation_of_current_percent": -33}, "structure": {"cell": {"a": 6.841, "c": 18.95}, "sites": [["Ti", "3a", 0, 0, 0], ["V", "9e", 0.5, 0, 0], ["Se", "6c", 0, 0, 0.2529], ["Se", "18h", 0.1653, 0.8347, 0.5846]], "relaxed_in": "r²SCAN+rVV10", "starting_structure": "a calculated one from the Alexandria database"}, "ground_state": {"method": "r²SCAN+rVV10", "program": "dft", "energy_above_hull_meV_per_atom": 16, "magnetic_order": "ferromagnetic", "kind_of_order_is_decided_in_this_method": false}, "notes_on_the_results": {"notes": ["The plasma frequency is 2.53 eV in the ab plane and 0.57 along c, with a root mean square of 2.09.", "The resistivity times λ is 39.4 × 10⁻¹⁶ Ω m² in the ab plane and 436 along c, with a harmonic mean of 56.5.", "The mean plasma frequency is 1.21 eV for the majority spin and 1.70 eV for the minority spin, which add in squares. In these sums the two spins have 0.14 and 0.05 states per eV and atom, with root-mean-square velocities of 2.93 and 6.97 × 10⁵ m/s. With one relaxation time, the current's spin polarisation is 33%, in favour of the minority spin.", "The remaining notes are on the crystal's structure and ground state.", "The magnetic order is undecided, since the lowest states are too close to rank with confidence."]}, "run_times": {"this_property": ["r²SCAN+rVV10 single point with band energies, 5 runs (12 atoms, 8×8×8 k-mesh, spin-polarised): from 26 s (bands at 94 k-points) to 45 s (bands at 320 k-points) on 16 vCPUs (AMD EPYC), summing to 3.0 min.", "BoltzTraP2, band interpolation and Boltzmann transport, 3 runs (12 atoms): from 6 s (10 bands, 44 irreducible k-points) to 7 s (12 bands, 264 irreducible k-points) on 4 vCPUs (Intel Xeon), summing to 19 s.", "Together these used 50 vCPU-minutes."]}}